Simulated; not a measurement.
{"formula": "TaCl3", "space_group": "C2/m", "property": "cell", "units": {"volume": "Å³ per atom", "a": "Å", "b": "Å", "c": "Å", "β": "degrees"}, "notes": ["A calculated cell leaves out zero-point and thermal expansion, unless its method names them.", "The starting structure is a calculated one from the Alexandria database, with 8 atoms in the primitive cell.", "We have no measured structure of TaCl₃. This layered one is hypothetical, and may not be the solid that was measured.", "Each ground state has the lowest of a few collinear magnetic orders, which needn't be the real crystal's.", "A method without structure_from relaxed the crystal itself. Its time sums all of its runs on this crystal, with any search of magnetic orders. A method with structure_from starts from that ground state, whose runs its time leaves out, and so does one with relaxed_again_from, which then relaxes the crystal by its own method. Runs on elements and free atoms, which many crystals share, are mostly left out too. Machines differ, so like runs' times can differ severalfold. K-points are counted before symmetry."], "notes_on_several_methods": [{"methods": ["MACE-MPA-0 (a learned potential that was trained on PBE), at its own relaxed structure and not DFT's", "PET-MAD (a learned potential that was trained on r²SCAN), at its own relaxed structure and not DFT's", "PET-OMat (a learned potential that was trained on PBE), at its own relaxed structure and not DFT's", "PET-OMATPES (a learned potential that was trained on r²SCAN), at its own relaxed structure and not DFT's"], "note": "If its parts are held together only weakly, the volume can be far off, since the energy then changes little with the gaps between them and no potential has dispersion."}], "caution": "Some of these results are doubtful; see the notes after them.", "calculated": {"learned potentials": [{"method": "MACE-MPA-0 (a learned potential that was trained on PBE), at its own relaxed structure and not DFT's", "program": "UPET 0.3.1; MACE 0.3.16; ASE 3.30", "calculation": "a look by learned potentials", "values": {"volume": 24.15}, "vCPU_hours": 0.57, "longest_run": "The learned potentials MACE-MPA-0, PET-MAD, PET-OMat and PET-OMATPES, relaxation in each (36 atoms): 79 s on 4 vCPUs (AMD EPYC)", "time_is_shared_with": ["PET-MAD", "PET-OMATPES", "PET-OMat"]}, {"method": "PET-MAD (a learned potential that was trained on r²SCAN), at its own relaxed structure and not DFT's", "program": "UPET 0.3.1; MACE 0.3.16; ASE 3.30", "calculation": "a look by learned potentials", "values": {"volume": 24.0}, "vCPU_hours": 0.57, "longest_run": "The learned potentials MACE-MPA-0, PET-MAD, PET-OMat and PET-OMATPES, relaxation in each (36 atoms): 79 s on 4 vCPUs (AMD EPYC)", "time_is_shared_with": ["PET-OMATPES", "PET-OMat", "MACE-MPA-0"]}, {"method": "PET-OMat (a learned potential that was trained on PBE), at its own relaxed structure and not DFT's", "program": "UPET 0.3.1; MACE 0.3.16; ASE 3.30", "calculation": "a look by learned potentials", "values": {"volume": 26.69}, "vCPU_hours": 0.57, "longest_run": "The learned potentials MACE-MPA-0, PET-MAD, PET-OMat and PET-OMATPES, relaxation in each (36 atoms): 79 s on 4 vCPUs (AMD EPYC)", "time_is_shared_with": ["PET-MAD", "PET-OMATPES", "MACE-MPA-0"]}, {"method": "PET-OMATPES (a learned potential that was trained on r²SCAN), at its own relaxed structure and not DFT's", "program": "UPET 0.3.1; MACE 0.3.16; ASE 3.30", "calculation": "a look by learned potentials", "values": {"volume": 24.26}, "vCPU_hours": 0.57, "longest_run": "The learned potentials MACE-MPA-0, PET-MAD, PET-OMat and PET-OMATPES, relaxation in each (36 atoms): 79 s on 4 vCPUs (AMD EPYC)", "time_is_shared_with": ["PET-MAD", "PET-OMat", "MACE-MPA-0"]}], "the local density approximation": [{"method": "LDA", "program": "our DFT code", "values": {"volume": 21.43, "a": 5.986, "b": 9.597, "c": 6.208, "β": 105.96}, "magnetic_order": "none", "vCPU_hours": 0.39, "longest_run": "Our DFT code, LDA relaxation (8 atoms, 216 k-points, 9 steps): 35 s on 16 vCPUs (Intel Xeon)"}], "GGAs": [{"method": "AM05", "program": "VASP 6.6.1", "caution": "Some of these results are doubtful; see the notes after them.", "values": {"volume": 36.26, "a": 6.189, "b": 9.782, "c": 9.749, "β": 100.58}, "magnetic_order": "none"}, {"method": "BLYP", "program": "our DFT code", "caution": "Some of these results are doubtful; see the notes after them.", "values": {"volume": 43.7, "a": 6.427, "b": 10.108, "c": 10.877, "β": 98.27}, "magnetic_order": "none", "vCPU_hours": 0.53, "longest_run": "Our DFT code, BLYP relaxation, unconverged (8 atoms, 100 k-points, 30 steps): 2.6 min on 4 vCPUs (AMD EPYC)"}, {"method": "PBE", "program": "VASP 6.6.1", "values": {"volume": 27.43, "a": 6.274, "b": 9.914, "c": 7.217, "β": 102.16}, "magnetic_order": "none"}, {"method": "PBE", "program": "our DFT code", "values": {"volume": 27.53, "a": 6.273, "b": 9.916, "c": 7.151, "β": 98.03}, "magnetic_order": "none", "vCPU_hours": 0.25, "longest_run": "Our DFT code, PBE relaxation (8 atoms, 100 k-points, 15 steps): 35 s on 4 vCPUs (AMD EPYC)"}, {"method": "PBEsol", "program": "our DFT code", "values": {"volume": 24.37, "a": 6.117, "b": 9.731, "c": 6.75, "β": 103.93}, "magnetic_order": "none", "vCPU_hours": 0.24, "longest_run": "Our DFT code, PBEsol relaxation (8 atoms, 100 k-points, 10 steps): 24 s on 4 vCPUs (AMD EPYC)"}, {"method": "PBEsol", "program": "VASP 6.6.1", "values": {"volume": 24.38, "a": 6.119, "b": 9.731, "c": 6.766, "β": 104.47}, "magnetic_order": "none"}, {"method": "revPBE", "program": "our DFT code", "caution": "Some of these results are doubtful; see the notes after them.", "values": {"volume": 32.91, "a": 6.382, "b": 10.024, "c": 8.287, "β": 96.67}, "magnetic_order": "none", "vCPU_hours": 0.27, "longest_run": "Our DFT code, revPBE relaxation (8 atoms, 100 k-points, 21 steps): 79 s on 4 vCPUs (AMD EPYC)"}, {"method": "RPBE", "program": "our DFT code", "values": {"volume": 30.42, "a": 6.408, "b": 10.057, "c": 7.633, "β": 98.31}, "magnetic_order": "none", "vCPU_hours": 0.25, "longest_run": "Our DFT code, RPBE relaxation (8 atoms, 100 k-points, 20 steps): 58 s on 4 vCPUs (AMD EPYC)"}], "GGAs with dispersion forces": [{"method": "BEEF-vdW", "program": "VASP 6.6.1", "values": {"volume": 25.25, "a": 6.305, "b": 9.988, "c": 6.688, "β": 106.41}, "magnetic_order": "none"}, {"method": "optB86b-vdW", "program": "VASP 6.6.1", "values": {"volume": 22.96, "a": 6.138, "b": 9.807, "c": 6.364, "β": 106.45}, "magnetic_order": "none"}, {"method": "optB88-vdW", "program": "VASP 6.6.1", "values": {"volume": 23.25, "a": 6.175, "b": 9.866, "c": 6.368, "β": 106.5}, "magnetic_order": "none"}, {"method": "PBE+D3", "program": "our DFT code", "values": {"volume": 22.99, "a": 6.137, "b": 9.805, "c": 6.372, "β": 106.41}, "magnetic_order": "none", "vCPU_hours": 0.21, "longest_run": "Our DFT code, PBE+D3 single point with band energies (8 atoms, 135 k-points, bands at 195 k-points): 31 s on 4 vCPUs (AMD EPYC)"}, {"method": "rev-vdW-DF2", "program": "VASP 6.6.1", "values": {"volume": 23.03, "a": 6.145, "b": 9.815, "c": 6.366, "β": 106.35}, "magnetic_order": "none"}, {"method": "revPBE+D3", "program": "our DFT code", "values": {"volume": 22.38, "a": 6.102, "b": 9.79, "c": 6.261, "β": 106.77}, "magnetic_order": "none", "vCPU_hours": 0.24, "longest_run": "Our DFT code, revPBE+D3 single point with band energies (8 atoms, 150 k-points, bands at 210 k-points): 31 s on 4 vCPUs (AMD EPYC)"}, {"method": "rVV10", "program": "VASP 6.6.1", "values": {"volume": 23.37, "a": 6.204, "b": 9.927, "c": 6.334, "β": 106.56}, "magnetic_order": "none"}, {"method": "vdW-DF-cx", "program": "VASP 6.6.1", "values": {"volume": 23.08, "a": 6.116, "b": 9.765, "c": 6.437, "β": 106.16}, "magnetic_order": "none"}, {"method": "vdW-DF2", "program": "VASP 6.6.1", "values": {"volume": 25.19, "a": 6.358, "b": 10.147, "c": 6.519, "β": 106.59}, "magnetic_order": "none"}, {"method": "vdW-DF3-opt2", "program": "VASP 6.6.1", "values": {"volume": 22.71, "a": 6.123, "b": 9.79, "c": 6.319, "β": 106.4}, "magnetic_order": "none"}], "meta-GGAs": [{"method": "LAK", "program": "VASP 6.6.1", "values": {"volume": 24.05, "a": 6.262, "b": 9.99, "c": 6.419, "β": 106.63}, "magnetic_order": "antiferromagnetic"}, {"method": "MS2", "program": "VASP 6.6.1", "values": {"volume": 24.97, "a": 6.191, "b": 9.818, "c": 6.803, "β": 104.97}, "magnetic_order": "none"}, {"method": "revTPSS", "program": "VASP 6.6.1", "values": {"volume": 29.26, "a": 6.196, "b": 9.831, "c": 7.892, "β": 103.13}, "magnetic_order": "none"}, {"method": "r²SCAN", "program": "our DFT code", "values": {"volume": 24.41, "a": 6.202, "b": 9.874, "c": 6.625, "β": 105.71}, "magnetic_order": "none", "vCPU_hours": 0.23, "longest_run": "Our DFT code, r²SCAN single point (8 atoms, 63 k-points, spin-polarised, light settings): 16 s on 4 vCPUs (AMD EPYC)"}, {"method": "r²SCAN", "program": "VASP 6.6.1", "values": {"volume": 24.37, "a": 6.2, "b": 9.867, "c": 6.625, "β": 105.85}, "magnetic_order": "none"}, {"method": "r²SCAN", "program": "ABINIT 10.8.3", "values": {"volume": 24.83, "a": 6.21, "b": 9.881, "c": 6.703, "β": 105}, "magnetic_order": "none"}, {"method": "r²SCAN+D3", "program": "our DFT code", "values": {"volume": 23.14, "a": 6.153, "b": 9.83, "c": 6.385, "β": 106.51}, "magnetic_order": "none", "vCPU_hours": 0.24, "longest_run": "Our DFT code, r²SCAN+D3 single point (8 atoms, 240 k-points): 20 s on 4 vCPUs (AMD EPYC)"}, {"method": "r²SCAN+D4", "program": "our DFT code", "values": {"volume": 23.55, "a": 6.172, "b": 9.847, "c": 6.46, "β": 106.29}, "magnetic_order": "none", "vCPU_hours": 0.33, "longest_run": "Our DFT code, r²SCAN+D4 single point (8 atoms, 48 k-points, spin-polarised): 19 s on 4 vCPUs (AMD EPYC)"}, {"method": "r²SCAN+rVV10", "program": "our DFT code", "values": {"volume": 23.0, "a": 6.142, "b": 9.821, "c": 6.362, "β": 106.49}, "magnetic_order": "none", "vCPU_hours": 0.28, "longest_run": "Our DFT code, r²SCAN+rVV10 relaxation (8 atoms, 60 k-points, 4 steps): 22 s on 4 vCPUs (AMD EPYC)"}, {"method": "r²SCAN-L", "program": "VASP 6.6.1", "values": {"volume": 24.16, "a": 6.2, "b": 9.868, "c": 6.572, "β": 105.97}, "magnetic_order": "none"}, {"method": "SCAN", "program": "VASP 6.6.1", "values": {"volume": 23.65, "a": 6.171, "b": 9.833, "c": 6.479, "β": 105.8}, "magnetic_order": "none"}], "hybrid functionals": [{"method": "B3LYP", "program": "our DFT code", "caution": "Some of these results are doubtful; see the notes after them.", "values": {"volume": 40.71, "a": 6.356, "b": 10.01, "c": 10.368, "β": 99.14}, "magnetic_order": "none", "vCPU_hours": 2.0, "longest_run": "Our DFT code, B3LYP relaxation (8 atoms, 45 k-points, 23 steps): 2.4 min on 16 vCPUs (AMD EPYC)"}, {"method": "HSE06", "program": "our DFT code", "values": {"volume": 27.06, "a": 6.239, "b": 9.854, "c": 7.124, "β": 98.61}, "magnetic_order": "none", "vCPU_hours": 1.6, "longest_run": "Our DFT code, HSE06 single point (8 atoms, 45 k-points, spin-polarised): 95 s on 16 vCPUs (AMD EPYC)"}, {"method": "HSE06+D3", "program": "our DFT code", "values": {"volume": 22.36, "a": 6.107, "b": 9.749, "c": 6.279, "β": 106.83}, "magnetic_order": "none", "vCPU_hours": 1.4, "longest_run": "Our DFT code, HSE06+D3 single point (8 atoms, 45 k-points, spin-polarised): 96 s on 16 vCPUs (AMD EPYC)"}, {"method": "HSEsol", "program": "our DFT code", "values": {"volume": 24.67, "a": 6.146, "b": 9.742, "c": 6.812, "β": 104.54}, "magnetic_order": "none", "vCPU_hours": 2.7, "longest_run": "Our DFT code, HSEsol relaxation (8 atoms, 45 k-points, 8 steps): 4.8 min on 16 vCPUs (AMD EPYC)"}, {"method": "PBE0", "program": "our DFT code", "values": {"volume": 27.06, "a": 6.237, "b": 9.856, "c": 7.15, "β": 99.94}, "magnetic_order": "none", "vCPU_hours": 1.7, "longest_run": "Our DFT code, PBE0 relaxation (8 atoms, 45 k-points, 11 steps): 87 s on 16 vCPUs (AMD EPYC)"}, {"method": "r²SCAN0", "program": "our DFT code", "values": {"volume": 24.38, "a": 6.193, "b": 9.841, "c": 6.646, "β": 105.65}, "magnetic_order": "none", "vCPU_hours": 1.5, "longest_run": "Our DFT code, r²SCAN0 single point (8 atoms, 45 k-points, spin-polarised): 2.0 min on 16 vCPUs (AMD EPYC)"}, {"method": "r²SCANh", "program": "our DFT code", "values": {"volume": 24.38, "a": 6.198, "b": 9.861, "c": 6.63, "β": 105.69}, "magnetic_order": "none", "vCPU_hours": 1.3, "longest_run": "Our DFT code, r²SCANh single point (8 atoms, 45 k-points, spin-polarised): 82 s on 16 vCPUs (AMD EPYC)"}]}, "without_a_value": [{"methods": ["HSE06 in VASP"], "why": "It gave no result. The structure did not settle into a minimum in HSE06."}, {"methods": ["OFR2 in VASP"], "why": "Our set-up doesn't run it."}], "notes_on_the_results": {"notes_on_several_methods": [{"methods": ["AM05", "BLYP", "revPBE", "B3LYP"], "note": "Its relaxation moved far from the starting structure, so its bonding may differ from the real crystal's."}, {"methods": ["AM05", "BLYP", "revPBE", "B3LYP"], "note": "Its layers, chains or molecules are all but unbound in this functional, so its volume probably depends on where the relaxation stopped."}]}}